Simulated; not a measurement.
{"step": "cyclo[CCHCHCHCH]* → CHCHCHCHC*", "face": "Mo(321)", "about": "Part of a network of reactions for the thermal atomic layer deposition of Mo on itself. The slab was cut from the crystal at rev-vdW-DF2's lattice (a = 3.149 Å), and is 8.2 Å thick, with its lowest 45% of atoms held. It has narrow (110) terraces, between close-packed steps. In rev-vdW-DF2's tests of this slab with Cl, CO and an adatom, a finer k-mesh than the energies' moved an energy of adsorption by up to 0.02 eV (0.9%), a wider cell (where the site was the same) by 0.010 eV (0.5%), and more held layers by 0.007 eV (0.4%), where the percentages are of those energies' mean size.", "method": "Plane-wave PAW DFT in our DFT code. rev-vdW-DF2 made the structures and vibrations, from starts that learned potentials proposed, and r²SCAN+rVV10, optB88-vdW and RPBE are single points on those structures. optB88-vdW is close kin to rev-vdW-DF2, so their agreement shows little, and RPBE has no dispersion, so it binds large fragments too weakly. A star marks what is adsorbed. Each fragment is alone in its cell on a clean face, where a film that grows is crowded and rough. Energies are electronic, with no zero-point energy unless they say so. The slab is Mo66, with its lowest 30 atoms held, in a cell of 1.11 nm² by 25 Å, with a dipole correction. Its k-mesh is 2×2 shifted for structures and 3×3 for energies, which are extrapolated from a Gaussian smearing of 0.2 eV. Each energy had a search for lower electronic states. rev-vdW-DF2's also tested for a magnet, and the other methods have spin only where it found one. Wavenumbers are with the slab held still, so by the reduced mass the stretch of a bond to one of its atoms is too low, by up to about half where that atom is much the lighter. Reactants and products are each at their lowest found, and apart, from runs that aren't among those timed here. Atoms count as bonded within 1.22 times the sum of their covalent radii plus 0.1 Å, and hollows of different stacking aren't told apart.", "search": "The learned potential PET-MAD began 18 scans and 40 guesses with the bonds half made, and refined the lowest, which it also tried at 24 other places. Another learned potential climbed from 32 copies of the lowest tops. A second search began from a low pose of cyclo[CCHCHCHCH]* that DFT had relaxed. DFT tried 4 of the lowest paths, and a lower one may exist. Moves between sites and conformers are taken to be faster than the step. One calculator jumped between all these structures, which is the likely cause of any warning on its trajectory's energy.", "known_errors": ["Against 15 barriers of small molecules on Ru, Rh, Ir and NiAl, derived from measurements (three are those of functionals that match molecular beams, one of them RPBE), the mean absolute error was 0.41 eV (46% of the mean size) in rev-vdW-DF2, 0.50 (55%) in r²SCAN+rVV10, 0.35 (39%) in optB88-vdW and 0.16 (18%) in RPBE. On average rev-vdW-DF2 put the 7 from the gas 0.56 eV (77%) too low, the 5 splittings on the surface 0.29 eV (31%) too low and the 3 recombinations 0.28 eV (22%) too high. In rev-vdW-DF2, 29 differences between them of over 0.2 eV (0.87 on average) were 58% off, and 86% had the right sign. So rev-vdW-DF2 missed our pass mark (0.2 eV and 25%, with differences under 50% off and 85% right in sign). RPBE met it. Trends between faces are barely tested. No measured case had a halogen, a precursor or a large ligand, or was on Mo or a silicide.", "A random 162 steps were searched again on PET-MAD alone, about three times as hard and from another seed. In rev-vdW-DF2 its top was over 0.1 eV lower (about 14% of a typical barrier) in 24, and that much higher in 11. Only 10 of the lower ones were converged saddles that lead to the products, and those were at most 0.5 eV lower.", "As a test of the program alone, VASP made r²SCAN+rVV10 single points on the same structures for 1099 steps of smaller fragments without spin. Its barriers differed from our DFT code's by a mean 0.004 eV (0.6% of their mean size), and by at most 0.03."], "outcome": "The top is a saddle that was converged on DFT's forces, with a negative curvature along its mode. DFT relaxations from its two sides gave the structures before and after it. Those could stop at 0.05 eV/Å, so either may be a shelf and no true minimum.", "top_above_the_reactants_eV": {"rev-vdW-DF2": 1.06, "r²SCAN+rVV10": 1.11, "optB88-vdW": 1.24, "RPBE": 1.59, "range": "0.53 eV, 42% of their mean size (0.18 eV without RPBE)"}, "reaction_energy_eV": {"rev-vdW-DF2": -0.5, "r²SCAN+rVV10": -0.57, "optB88-vdW": -0.32, "RPBE": 0.07, "range": "0.64 eV, 175% of their mean size (0.25 eV without RPBE)", "signs": "differ, but only by RPBE's"}, "rates": {"about": "By transition-state theory, at kT/h over the highest in free energy of the top and the two sides, with no tunnelling, diffusion or count of equivalent paths. Where two fragments meet, a constant is per site, and is to be multiplied by both coverages. The adsorbate's atoms vibrate harmonically on a rigid slab, with imaginary modes and those under 50 cm⁻¹ raised to that, which understates the entropy of what is loosely bound.", "°C": [200, 300, 400], "forward": {"rev-vdW-DF2_zero_point_change_to_the_top_eV": -0.19, "rev-vdW-DF2_prefactor_over_the_top_at_300_°C_per_s": "5.2e+12", "log10_rate_constant_per_s": {"rev-vdW-DF2": [3.4, 5.1, 6.3], "r²SCAN+rVV10": [2.9, 4.7, 6.0], "optB88-vdW": [1.4, 3.5, 4.9], "RPBE": [-2.3, 0.4, 2.3], "range": [5.7, 4.7, 4.0], "range_without_RPBE": [2.0, 1.6, 1.4]}}, "backward": {"rev-vdW-DF2_zero_point_change_to_the_top_eV": -0.02, "rev-vdW-DF2_prefactor_over_the_top_at_300_°C_per_s": "1.0e+13", "log10_rate_constant_per_s": {"rev-vdW-DF2": [-3.5, -0.6, 1.5], "r²SCAN+rVV10": [-4.6, -1.5, 0.7], "optB88-vdW": [-3.5, -0.6, 1.5], "RPBE": [-3.0, -0.2, 1.8], "range": [1.6, 1.3, 1.1], "range_without_RPBE": [1.1, 0.9, 0.8]}}}, "in_rev-vdW-DF2": {"apart": {"cyclo[CCHCHCHCH]*": "C to 2 Mo; C to 1 Mo (×4)", "CHCHCHCHC*": "C to 3 Mo (×3); C to 1 Mo; C to 2 Mo; H to 1 Mo"}, "along_the_path": {"before": {"eV_against_the_top_on_the_structures_mesh": -0.65, "parting_C1–C2_Å": 1.53, "bonded": "C to 4 Mo; C to 2 Mo (×2); C to 1 Mo (×2)"}, "top": {"eV_against_the_top_on_the_structures_mesh": 0.0, "parting_C1–C2_Å": 1.92, "bonded": "C to 2 Mo; C to 3 Mo (×2); C to 1 Mo (×2)"}, "after": {"eV_against_the_top_on_the_structures_mesh": -1.55, "parting_C1–C2_Å": 2.89, "bonded": "C to 3 Mo (×3); H to 1 Mo; C to 2 Mo; C to 1 Mo"}}, "at_the_top": {"bonds_to_the_slab_Å": {"C1–Mo(s)": [1.97, 2.3], "C2–Mo(s)": [2.29, 2.31, 2.35], "C4–Mo(s)": [2.44, 2.46, 2.6], "C6–Mo(s)": [2.2], "C8–Mo(s)": [2.54]}, "own_bonds_Å": {"C1–C2": 1.92, "C2–H3": 1.13, "C2–C4": 1.52, "C4–H5": 1.12, "C4–C6": 1.47, "C6–H7": 1.09, "C1–C8": 1.42, "C6–C8": 1.43, "C8–H9": 1.1}, "bader_charge_e": -1.61, "bader_charges_e": {"C1": -0.62, "C2": -0.55, "H3": 0.03, "C4": -0.29, "H5": 0.01, "C6": -0.2, "H7": 0.06, "C8": -0.12, "H9": 0.05}, "work_function_eV": {"clean": 4.45, "with_it": 4.07}, "d_band_centre_of_the_bonded_atoms_when_clean_eV": -0.2, "largest_move_of_a_slab_atom_Å": 0.12, "wavenumbers_cm-1": "368i 141 247 262 293 316 361 392 534 573 624 728 749 785 838 938 987 1023 1028 1134 1193 1295 1328 2685 2753 3014 3081", "structure_Å": "C1 0.00 0.00 0.55; C2 -1.42 1.30 0.56; H3 -1.28 2.14 1.31; C4 -2.44 0.33 1.13; H5 -3.27 0.87 1.66; C6 -1.84 -0.79 1.86; H7 -2.27 -1.23 2.76; C8 -0.51 -1.01 1.41; H9 0.16 -1.75 1.87; Mo(s) -0.45 -1.07 -1.43; Mo(s) 0.57 1.44 -0.67; Mo(s) -2.46 0.83 -1.42; Mo(s) -1.46 3.25 -0.69; Mo(s) -4.59 0.02 0.01; Mo(s) -2.47 -1.87 0.05"}}, "run_times": ["a search for a fragment's poses with the learned potential PET-MAD (75 atoms): 483 s on 16 vCPUs (Intel Xeon).", "a search for a step's saddles with the learned potential PET-MAD, 2 runs (75 atoms): 443 to 595 s each on 16 vCPUs (AMD EPYC).", "rev-vdW-DF2 search for a saddle and its ends in our DFT code, with the learned potential PET-MAD choosing the steps, 3 runs (75 atoms): 964 to 3,308 s each on 16 vCPUs (Intel Xeon).", "rev-vdW-DF2 relaxation of a slab in our DFT code (66 atoms): 29 s on 16 vCPUs (AMD EPYC).", "rev-vdW-DF2 single point on a slab in our DFT code, with a search for lower electronic states, 3 runs (66 to 75 atoms): 16 to 300 s each on 16 vCPUs (AMD EPYC).", "r²SCAN+rVV10 single point on a slab in our DFT code, with a search for lower electronic states, 2 runs (66 to 75 atoms): 117 to 233 s each on 16 vCPUs (AMD EPYC, Intel Xeon).", "optB88-vdW single point on a slab in our DFT code, with a search for lower electronic states, 2 runs (66 to 75 atoms): 36 to 95 s each on 16 vCPUs (AMD EPYC, Intel Xeon).", "RPBE single point on a slab in our DFT code, with a search for lower electronic states, 2 runs (66 to 75 atoms): 34 to 71 s each on 16 vCPUs (AMD EPYC, Intel Xeon).", "searches for saddles and their ends with a learned potential, and not DFT (75 atoms): 20 s on one shared H100.", "rev-vdW-DF2 force constants of an adsorbate by finite differences in our DFT code, 2 runs (75 atoms): 442 to 468 s each on 16 vCPUs (AMD EPYC)."]}